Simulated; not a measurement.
{"formula": "AgCuGa2Se4", "space_group": "I-4", "property": "point defect", "of": {"defect": "interstitial H"}, "method": {"name": "HSE06 supercell at one k-point, with the atoms held where r²SCAN left them after a search in PBEsol, and corrected for its size", "program": "VASP 6.6.1, with our DFT code for the band gap and the permittivities, and pydefect 0.10.1 for the correction", "known_error": "Hydrogen's levels were 0.09 eV from measured ones on average in eight semiconductors."}, "notes": ["Charges from +1 to −1 were calculated, in a supercell of 48 atoms whose images lie 10.7 Å apart. There, at one mean-value k-point, away from Γ, VASP relaxed eleven defect structures with PBEsol, and then, with r²SCAN, the best at each charge that the defect held. A relaxation stops, often at its first step in the second functional, once it is predicted to gain under 4 meV more in the first or 8 meV in the second, and that gain is counted. One that runs out of steps may have up to 50 meV left. The size correction (after Kumagai and Oba) uses a static permittivity of 11.4 to 11.9 by axis.", "Only its likeliest places were calculated, so a lower one may have been missed. Only the nearest neighbours are listed, so longer bonds may be left out.", "The remaining notes are on the crystal's structure and ground state.", "r²SCAN puts Cu's and Ag's filled d levels too high, so such a compound's gap is typically 0.6 to 1.1 eV too narrow, and can close."], "caution": "Some of these results are doubtful; see the notes after them.", "structure": {"cell": {"a": 5.785, "c": 11.144}, "sites": [["Ag", "2a", 0, 0, 0], ["Cu", "2c", 0, 0.5, 0.25], ["Ga", "2b", 0, 0, 0.5], ["Ga", "2d", 0, 0.5, 0.75], ["Se", "8g", 0.2352, 0.2361, 0.3682]], "relaxed_in": "r²SCAN", "starting_structure": "a calculated one from the Materials Project"}, "values": {"host_band_gap_eV": 1.31, "stable_charges": [1, -1], "further_charges_may_be_stable": true, "transition_levels": [{"charges": "+1/-1", "above_valence_band_eV": 1.21, "below_conduction_band_eV": 0.1}]}, "ground_state": {"method": "r²SCAN", "program": "our DFT code", "energy_above_hull_meV_per_atom": 11, "magnetic_order": "none"}, "notes_on_the_results": {"notes": ["VASP then ran HSE06 on two of the defect's structures and on the perfect cell, with the atoms held. Those are the states that were stable in r²SCAN or might become so, and the hybrid hasn't tested any other charge. The valence-band top is the perfect cell's highest level, moved by r²SCAN's step from its k-point to the true top, and the gap of 1.3 eV is HSE06's by our DFT code.", "As the Fermi level rises through the gap, the defect's charge goes from +1 to −1. (+1/−1) lies 1.21 eV above the valence-band top and 0.10 eV below the conduction-band bottom. It takes more than one electron at once, but there the charge 0 lies 0.09 eV higher by a hydrogen-like estimate, so near that a negative U isn't shown.", "Counting from the valence-band top, the study from r²SCAN's energies, in the same gap, has (+1/−1) at 1.12 eV.", "At a charge of +1, it has 1 Se at 1.56 Å and 1 Cu at 1.86 Å. At a charge of −1, it has 2 Ga at 1.69 to 1.89 Å.", "The level (+1/−1) lies so near the conduction-band bottom that the charge −1 may not be stable."]}, "run_times": {"this_property": ["Our DFT code, r²SCAN single point (8 atoms, 4×4×4 k-mesh): 13 s on 4 vCPUs (Intel Xeon).", "Our DFT code, HSE06 single point with band energies (8 atoms, 75 k-points, bands at 1 k-point): 63 s on 16 vCPUs (Intel Xeon).", "Our DFT code, r²SCAN single point with band energies (8 atoms, 5×5×5 k-mesh, bands at 4 k-points): 13 s on 4 vCPUs (Intel Xeon).", "Our DFT code, r²SCAN DFPT Γ-point phonons, permittivity and Born charges with their ground state (8 atoms, 200 k-points, further k-points of its own for the field's response): 2.5 min on 16 vCPUs (AMD EPYC).", "pydefect, finite-size charge corrections, 14 runs: 1 to 2 s each on 4 vCPUs, summing to 26 s.", "Its runs, timed or not, include those on the perfect crystal, and the semilocal search for the defect's structures."]}}